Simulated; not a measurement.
{"formula": "Cr5Fe", "space_group": "Cmmm", "property": "Bader charges", "method": {"name": "r²SCAN, with Bader's analysis of the density", "program": "our DFT code", "known_error": "In our tests on over 100 crystals, our DFT code's and VASP's mean charges of an element differed by 0.01 e in the median, and by about 0.3 e at most, in perchlorates, where our DFT code's match a calculation with all the electrons."}, "notes": ["Sites are numbered by element in the order of the structure's list, and are given only where an element's atoms differ by 0.05 e or more.", "A Bader charge is not an oxidation state: in a salt it's usually smaller, and in an alloy it also counts how the atoms share the space.", "Our own script averages the atoms' charges, and gives any maximum of the density on a bond between two like atoms of a non-metal or metalloid to those atoms.", "Electrons between the atoms, as in an electride, count as an atom's unless the density has a maximum there.", "The remaining notes are on the crystal's structure and ground state.", "r²SCAN puts the magnetic metals Cr, Fe and Co too low in energy beside many of their compounds, so one that has been made can seem unstable, most of all where that element is among its competing phases.", "A non-collinear magnetic order, of which none was calculated, may be lower.", "r²SCAN can give a metal moments that are too large, or that the real one lacks, and can choose the wrong order."], "values": {"mean_charges_e": {"Cr": 0.12, "Fe": -0.58}, "charges_of_unlike_sites_e": {"Cr1": 0.25, "Cr2": 0.14, "Cr3": 0.02}, "mean_basin_volumes_Å3": {"Cr": 12.3, "Fe": 13.6}}, "structure": {"cell": {"a": 4.124, "b": 12.355, "c": 2.946}, "sites": [["Cr", "2a", 0, 0, 0], ["Cr", "4i", 0, 0.335, 0], ["Cr", "4j", 0, 0.1643, 0.5], ["Fe", "2c", 0.5, 0, 0.5]], "relaxed_in": "r²SCAN", "starting_structure": "a calculated one from the Alexandria database"}, "ground_state": {"method": "r²SCAN", "program": "our DFT code", "energy_above_hull_meV_per_atom": 144, "magnetic_order": "ferrimagnetic"}, "run_times": {"this_property": ["Our DFT code, r²SCAN single point with Bader charges (6 atoms, 1,188 k-points, spin-polarised): 1.8 min on 4 vCPUs (Intel Xeon)."]}}